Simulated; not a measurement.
{"formula": "CrGeSe3", "space_group": "R-3", "property": "magnetic ordering temperature, exchange couplings and magnons", "method": {"name": "r²SCAN+rVV10 fit to collinear orders' energies, with a classical Monte Carlo", "program": "The DFT code and UppASD 6.0.2", "known_error": "On insulators in our tests, it came within a quarter of the measured ordering temperature for 8 of 17, and was mostly too high."}, "notes": ["The couplings are from the energies of collinear orders, with the relaxed crystal held. 13 runs were made, in cells of up to 20 atoms. The k-meshes have 24 to 50 points.", "The Curie–Weiss temperature is much rougher than an ordering temperature, and can have the wrong sign where couplings compete.", "A coupling's neighbours are the number of such pairs that an atom of its first site has, on average.", "With the same couplings, quantum spins S would have mean-field and Curie–Weiss temperatures (S + 1)/S times as large as these classical ones.", "For Cr, Mn, Fe and Ni, r²SCAN's couplings are about 1.2 to 2.2 times too strong (judging by Alaei et al., arXiv:2504.15764). Classical spins order too low, which partly hides that in the temperature.", "The remaining notes are on the crystal's structure and ground state.", "Without a U, the gap in r²SCAN+rVV10 of a compound with moments on an open d shell can be several times too narrow.", "r²SCAN+rVV10 can choose the wrong magnetic order, or give one to a crystal that really has none."], "structure": {"cell": {"a": 6.327, "c": 19.471}, "sites": [["Cr", "6c", 0, 0, 0.1661], ["Ge", "6c", 0, 0, 0.4401], ["Se", "18f", 0.0022, 0.3693, 0.4169]], "relaxed_in": "r²SCAN+rVV10", "starting_structure": "a guess, made by putting other elements into another crystal's structure, and relaxing or resizing it with learned potentials"}, "values": {"curie_temperature_K": 59, "mean_field_temperature_K": 88, "curie_weiss_temperature_K": 88, "model_keeps_the_order": true, "magnon_bandwidth_meV": 31, "spin_wave_stiffness_meV_Å2": 55, "exchange_stiffness_pJ_per_m": 0.58, "mean_spins_with_what_they_induce_μB": {"Cr": 3.0}, "chief_couplings": [{"pair": "Cr–Cr", "distance_Å": 3.65, "neighbours": 3, "J_meV": 6.05}, {"pair": "Cr–Cr", "distance_Å": 6.33, "neighbours": 6, "J_meV": -0.09}, {"pair": "Cr–Cr", "distance_Å": 6.47, "neighbours": 1, "J_meV": -0.04}, {"pair": "Cr–Cr", "distance_Å": 7.31, "neighbours": 3, "J_meV": 0.66}, {"pair": "Cr–Cr", "distance_Å": 7.45, "neighbours": 6, "J_meV": 0.49}, {"pair": "Cr–Cr", "distance_Å": 7.47, "neighbours": 3, "J_meV": 0.07}]}, "ground_state": {"method": "r²SCAN+rVV10", "program": "dft", "energy_above_hull_meV_per_atom": 0, "magnetic_order": "ferromagnetic"}, "notes_on_the_results": {"notes": ["They are fitted to E = −Σ J e·e over pairs of unit vectors, so a positive J favours parallel spins. There are 6 couplings, out to 7.5 Å, which take in those of longer bonds. The fit misses the energies by 0.02 meV per spin, where those energies span 23 meV per spin.", "All of one atom's couplings add up to: Cr +22.7 meV.", "In the model this order is stable against every small turn, so no spiral, canting or other order lies lower.", "The magnons are from linear spin-wave theory without anisotropy. Their stiffness is the geometric mean of three principal values that run from 43 to 61 meV Å²."]}, "run_times": {"this_property": ["r²SCAN+rVV10 single point, 2 runs (10 atoms, 50 k-points, spin-polarised): 11 to 15 s each on 4 vCPUs (AMD EPYC).", "r²SCAN+rVV10 single point, 11 runs (20 atoms, spin-polarised): from 7 s (25 k-points) to 27 s (24 k-points) on 16 vCPUs (AMD EPYC), summing to 2.5 min.", "UppASD, classical Heisenberg Monte Carlo temperature scan with the model's ground state and spin waves (2 spins and 22 couplings per cell, supercells of some thousands of spins): 23 s on 16 vCPUs (AMD EPYC).", "Together these used 48 vCPU-minutes."]}}